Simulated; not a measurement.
{"formula": "HfV2", "space_group": "Fd-3m", "property": "a calculation that gave no result", "of": "relaxed structure and ground state", "method": {"name": "r²SCAN-L", "program": "VASP 6.6.1", "in_general": "The crystal is relaxed with density functional theory in VASP, a plane-wave PAW code, using r²SCAN-L, a meta-GGA functional that takes the density's Laplacian in place of the orbitals' kinetic energy, with spin. DFT starts from a learned potential's guess (PET-MAD or PET-OMat) where that lies near the starting structure, and from the starting structure too where the guess goes far. A few collinear magnetic orders are tried wherever a moment survives, and the relaxation keeps the starting symmetry unless such an order lowers it. All this is at 0 K, for perfectly ordered crystals, without zero-point energy, spin–orbit coupling, a Hubbard U or long-range dispersion forces. VASP gives the energies, forces and stresses, and our own optimiser moves the atoms and the cell, with the stress corrected for the finite cutoff. With moments it converges badly in VASP at these settings. In our tests on 16 small magnets a tenth of its runs failed, and only four crystals had a result after four or more hours on 16 CPUs. Four elements that it doesn't take here converged in it to energies that seem too low by over 0.1 eV per atom, and a compound could do the same."}, "notes": ["Its times may leave out other runs that it had begun."], "structure": {"relaxed_in": null, "starting_structure": "a measured one from the Crystallography Open Database", "before_relaxation": {"space_group": "Fd-3m", "origin_choice": 2, "cell": {"a": 7.387}, "sites": [["Hf", "8a", 0.125, 0.125, 0.125], ["V", "16d", 0.5, 0.5, 0.5]]}}, "notes_on_the_results": {"notes": ["The electrons did not reach self-consistency."]}, "run_times": {"this_calculation": ["VASP, r²SCAN-L single point, 10 runs: from 85 s (6 atoms, 6×6×6 k-mesh, light settings) to 49 min (12 atoms, 108 k-points, spin-polarised, light settings) on 4 vCPUs, summing to 2.5 h.", "VASP, r²SCAN-L single point, 4 runs (spin-polarised): from 8.4 min (6 atoms, 432 k-points) to 39 min (6 atoms, 8×8×8 k-mesh) on 16 vCPUs, summing to 1.7 h.", "The learned potential PET-OMat, finite-difference Hessian to precondition DFT's relaxation, 8 runs (6 atoms): 8 to 10 s each on 4 vCPUs, summing to 74 s.", "VASP, r²SCAN-L relaxation, 8 runs (6 atoms, spin-polarised): from 12 min (8×8×8 k-mesh, 2 steps) to 5.6 h (8×8×8 k-mesh, 19 steps) on 16 vCPUs, summing to 10 h.", "VASP, r²SCAN-L single point, with its SCF unconverged, 2 runs (12 atoms, 108 k-points, spin-polarised, light settings): 91 min to 2.3 h each on 4 vCPUs (AMD EPYC).", "VASP, r²SCAN-L single point, with its SCF unconverged (12 atoms, 108 k-points, spin-polarised, light settings): 75 min on 16 vCPUs (AMD EPYC).", "VASP, check of an input that wasn't run, unfinished: 2 s on 4 vCPUs (AMD EPYC).", "VASP, check of an input that wasn't run, unfinished, 3 runs: 1 to 2 s each on 16 vCPUs (AMD EPYC), summing to 5 s.", "VASP, r²SCAN-L relaxation, with its SCF unconverged (6 atoms, 6×6×6 k-mesh, spin-polarised): 45 min on 16 vCPUs (AMD EPYC).", "VASP, r²SCAN-L single point with band energies, with its SCF unconverged, 2 runs (6 atoms, 8×8×8 k-mesh, spin-polarised): 42 min each on 16 vCPUs (AMD EPYC).", "Together these used 274 vCPU-hours."]}}